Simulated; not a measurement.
{"formula": "NaAu(IO3)4", "space_group": "P1", "property": "point defect", "of": {"defect": "Ca on Na's site"}, "method": {"name": "r²SCAN supercell at one k-point, searched from several starting structures in PBEsol, corrected for its size, and set against HSE06's band edges", "program": "VASP 6.6.1, with our DFT code for the band edges and the permittivity, and pydefect 0.10.1 for the correction"}, "notes": ["Charges from +1 to −1 were calculated, in a supercell of 72 atoms whose images lie 10.4 Å apart. There, at one mean-value k-point, away from Γ, VASP relaxed ten defect structures with PBEsol, and then, with r²SCAN, the best at each charge that the defect held. A relaxation stops, often at its first step in the second functional, once it is predicted to gain under 4 meV more in the first or 8 meV in the second, and that gain is counted. One that runs out of steps may have up to 50 meV left. The size correction (after Kumagai and Oba) uses a static permittivity of 7.1 to 10.3 by axis.", "Only the nearest neighbours are listed, so longer bonds may be left out.", "The remaining notes are on the crystal's structure and ground state.", "A real form can lie above another if it is made at high pressure or temperature. DFT can also misrank two forms, as r²SCAN puts rutile above anatase, and hcp Co above bcc.", "In our tests on compounds of Rh, Ir, Pd, Pt or Au with oxygen or a halogen, the gap in r²SCAN was typically 30 to 50% narrower than HSE06's, which may itself be too wide."], "caution": "Some of these results are doubtful; see the notes after them.", "structure": {"cell": {"a": 5.56, "b": 7.022, "c": 8.223, "alpha": 106.17, "beta": 95.71, "gamma": 110.17}, "sites": [["Na", "1a", -0.0083, -0.007, 0.0094], ["Au", "1a", 0.2297, 0.0044, 0.464], ["I", "1a", 0.3263, 0.6311, 0.1607], ["I", "1a", 0.331, 0.7065, 0.6967], ["I", "1a", 0.6397, 0.3518, 0.8476], ["I", "1a", 0.708, 0.3058, 0.3309], ["O", "1a", 0.0369, 0.382, 0.0881], ["O", "1a", 0.089, 0.7833, 0.5749], ["O", "1a", 0.1112, 0.7863, 0.2296], ["O", "1a", 0.1803, 0.7228, 0.8811], ["O", "1a", 0.3134, 0.233, 0.691], ["O", "1a", 0.3508, 0.2209, 0.3452], ["O", "1a", 0.4657, 0.6452, 0.3725], ["O", "1a", 0.4893, 0.3127, 0.0283], ["O", "1a", 0.6051, 0.9645, 0.7715], ["O", "1a", 0.6492, 0.6214, 0.8821], ["O", "1a", 0.7081, 0.046, 0.221], ["O", "1a", 0.8456, 0.3395, 0.5509]], "relaxed_in": "r²SCAN", "starting_structure": "a measured one from the Crystallography Open Database"}, "values": {"stable_charges": null, "transition_levels": null, "formation_energy_with_fermi_level_at_valence_band_top_eV": null, "formation_energy_with_fermi_level_in_mid_gap_eV": null}, "ground_state": {"method": "r²SCAN", "program": "our DFT code", "energy_above_hull_meV_per_atom": 7, "magnetic_order": "none"}, "notes_on_the_results": {"notes": ["The band edges are HSE06's, by our DFT code, 3.6 eV apart. Aligned by the mean electrostatic potential, HSE06's valence-band top lies 0.65 eV below r²SCAN's, and its conduction-band bottom 0.41 eV above r²SCAN's, whose gap is 2.53 eV with the supercell's settings. These values leave out spin–orbit coupling, which hardly changes the ground state's gap. Unless it is said below, a deep level stays put while those edges move, so its depth changes by that edge's shift.", "The defect's levels aren't settled, since at a charge of −1 a run didn't finish or didn't settle.", "The study goes on without counting those runs of the defect, so none of the numbers below is settled. That leaves no calculated state at a charge of −1, though one there may be stable. It may lie far lower, so any formation energy below may be far too high, and any charge beyond those that were calculated is a guess. As the Fermi level rises through the gap, the defect's charge goes from +1 to 0. (+1/0) lies 2.66 eV above the valence-band top and 0.93 eV below the conduction-band bottom. But one of the defect's orbitals is on the border between those that move with their band edge and those that don't, which leaves its donor level (between 0.52 and 0.93 eV below the conduction-band bottom) and its deepest level (between 0.52 and 0.93 eV from the nearer band edge) unsettled.", "At a charge of +1, it has 8 O at 2.41 to 2.73 Å, where Na had 8 O at 2.49 to 2.90 Å. At a charge of 0, with one unpaired electron and 54% of the atoms' spin on one Au, it has 8 O at 2.42 to 2.62 Å, where Na had 8 O at 2.49 to 2.90 Å.", "Formation energy, not settled: 0.22 eV with the Fermi level in mid-gap (−1.57 eV at the valence-band top and 1.09 eV at the conduction-band bottom), with chemical potentials, counted from the elements at 0 K, of −8.31 eV for Ca and −3.90 eV for Na, in equilibrium with solid Au₂O₃ from the Materials Project, solid Ca(IO₃)₂ from the Materials Project and solid NaIO₃ from the Materials Project. By these energies the crystal can't form from I₂ and O₂ at 1000 K and 1 bar (−1.06 eV for I and −1.10 eV for O), so the growth that needs the least of those gases is taken, whether or not it is the best. Where the energy is below zero, the defect would form until it had moved the Fermi level.", "At a charge of 0 the defect can capture a hole from the valence-band top, which frees 2.66 eV. Its luminescence isn't settled, since its level (+1/0) turns on whether one of its orbitals moves with a band edge, which is in doubt, so these numbers are only for information. The atoms then move, by 4.1 amu^½ Å in mass-weighted distance, and give 0.87 eV to phonons, so the emission peaks at 1.79 eV. Of that relaxation, 0.15 eV is the correction for the cell's size, mostly for the ions' polarisation beyond it. The motion and its forces are only those within the cell. By the forces that set off that motion, the phonons' mean energy is 61 meV, and so the Huang–Rhys factor is 14. That makes the band 0.54 eV wide at half its height in the cold, and 0.60 eV at 300 K. The two states' parabolas cross 0.92 eV up, which is the classical barrier to capture without light. Any error in HSE06's gap passes into these energies.", "At a charge of −1 at least one starting structure didn't settle, or rearranged the whole cell, and is left out. At a charge of −1 the extra electrons spread widely from each of the search's usual starting structures that settled in PBEsol, whose conduction band lies too low. So four distorted starting structures were relaxed again at a k-point where that band lies 0.06 eV higher. None gave a settled structure with those electrons localised in the gap. A DX centre isn't ruled out.", "The remaining notes are on the crystal's structure and ground state.", "The crystal lies 7 meV per atom above another structure of this formula, a measured one (COD 4336341) in space group P2_1/c."], "on_the_method": {"known_error": "Twenty donors' levels were 0.15 eV from measured ones on average, but the seven deeper than 0.1 eV were 0.4 off and the worst 1.4; formation energies were 0.5 eV off for Schottky and Frenkel pairs, nearly all in halides, and a like calculation of neutral oxygen vacancies was 0.8 eV off."}}, "run_times": {"this_property": ["Our DFT code, r²SCAN single point (18 atoms, 48 k-points): 43 s on 4 vCPUs (Intel Xeon).", "Our DFT code, HSE06 single point with band energies (18 atoms, 48 k-points, bands at 5 k-points): 3.5 min on 16 vCPUs (AMD EPYC).", "Our DFT code, r²SCAN single point with band energies (18 atoms, 72 k-points, bands at 4 k-points): 12 s on 16 vCPUs (AMD EPYC).", "Our DFT code, r²SCAN DFPT Γ-point phonons, permittivity and Born charges with their ground state (18 atoms, 60 k-points, further k-points of its own for the field's response): 1.8 min on 16 vCPUs (AMD EPYC).", "pydefect, finite-size charge corrections, 10 runs: 2 to 3 s each on 4 vCPUs (AMD EPYC), summing to 29 s.", "Its runs, timed or not, include those on the perfect crystal, and any on an element, but not those behind its hull of competing phases."]}}